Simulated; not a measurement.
{"formula": "ZrAl2", "space_group": "P6_3/mmc", "property": "orbital make-up of the electronic states", "method": {"name": "r²SCAN, with Löwdin's projections of the states", "program": "our DFT code", "known_error": "In our tests on 61 crystals, our DFT code and VASP agreed within 0.05 eV on a centre and 1 point on a share nine times in ten, but another choice of orbitals often changes a share by 10 to 60% of itself, and typically moves a centre by 0.1 eV, or by 0.3 for an early metal's d and 0.7 for a metal's p."}, "notes": ["Our DFT code projects the states on free atoms' orbitals, made orthogonal by Löwdin's method, and our own script averages over energy, so counts and shares are approximate.", "A shell's centre is the mean energy of the middle 80% of its filled states, over all its element's atoms, and its marks are the means around their 10% and 90% points. Its count includes its share of the bonds, so a formally empty shell has one too.", "Energies are from the Fermi level, and states are counted down to −17 eV. A shell may have gaps between its marks, so its centre is a mean and needn't be a level. Weight in a distant band can pull a mark far out, and the centre too.", "Densities of states are of both spins, and are converged to about 5%, except beside narrow peaks and in dips. Those at the Fermi level are averaged over about 0.1 eV, so beside a steep edge they take in its tail.", "The rest of the states lies in shells that aren't named, such as most elements' outer s, or in no orbital, as between the atoms. Most metals' empty p shells aren't projected on, so their neighbours' counts and shares take in part of that weight.", "The remaining notes are on the crystal's structure and ground state.", "A crystal with this formula and space group has been made, but this one began from another, predicted structure, and needn't have the same arrangement of atoms."], "structure": {"cell": {"a": 5.293, "c": 17.398}, "sites": [["Zr", "4e", 0, 0, 0.0919], ["Zr", "4f", "1/3", "2/3", 0.1568], ["Al", "4f", "1/3", "2/3", 0.626], ["Al", "6g", 0.5, 0, 0], ["Al", "6h", 0.8379, 0.6758, 0.25]], "relaxed_in": "r²SCAN", "starting_structure": "a calculated one from the Open Quantum Materials Database"}, "values": {"filled_shells": {"Zr 4d": {"electrons_per_atom": 3.2, "centre_eV": -1.72, "lower_mark_eV": -4.8, "upper_mark_eV": -0.3}, "Al 3p": {"electrons_per_atom": 2.3, "centre_eV": -3.72, "lower_mark_eV": -7.9, "upper_mark_eV": -1.2}}, "states_at_the_fermi_level_per_eV_per_atom": 0.24, "mean_states_per_eV_per_atom_in_ranges_from_the_fermi_level": {"−1.5 to 0 eV": 0.58, "−0.3 to 0 eV": 0.47, "0 to 0.3 eV": 0.22, "0 to 1.5 eV": 0.49}, "shares_at_the_fermi_level_percent": {"Zr 4d": 81, "Al 3p": 10, "the rest": 8}, "states_at_the_fermi_level_per_eV_per_atom_of_its_element": {"Zr 4d": 0.59, "Al 3p": 0.038}}, "ground_state": {"method": "r²SCAN", "program": "our DFT code", "energy_above_hull_meV_per_atom": 0, "magnetic_order": "none"}, "notes_on_the_results": {"notes": ["Within 1.5 eV of the Fermi level the density of states, per eV and atom and averaged over about 0.1 eV, is highest (0.74) at +1.10 eV. Within 1.5 eV of the Fermi level it is lowest (0.19) at +0.10 eV."]}, "run_times": {"this_property": ["Our DFT code, r²SCAN single point with density of states (24 atoms, 192 k-points, 784-point k-mesh for the density of states): 25 s on 16 vCPUs (AMD EPYC)."]}}